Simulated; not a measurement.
{"formula": "Ag3FeF7", "space_group": "Cm", "property": "band gap", "method": {"name": "HSE06, without phonons or spin–orbit coupling", "program": "dft", "known_error": "In our tests on 44 magnetic insulators of 3d metals, HSE06 missed the measured gap, mostly an edge of absorption, by 0.7 eV on average, and was usually too wide."}, "notes": ["The least direct gap is taken within one spin.", "HSE06 can hold up moments and open a false gap in a compound that is really a metal, as many with one d electron or a mixed valence are.", "Coordinates of k are in the reciprocal axes of the conventional cell.", "The remaining notes are on the crystal's structure and ground state.", "r²SCAN+U can choose the wrong magnetic order, or give one to a crystal that really has none."], "caution": "The crystal's structure or ground state is in some doubt; see the notes after the results.", "structure": {"cell": {"a": 7.988, "b": 7.495, "c": 6.002, "beta": 122.99}, "sites": [["Ag", "2a", 0, 0, 0], ["Ag", "4b", 0.0105, 0.2532, 0.5564], ["Fe", "2a", 0.5079, 0, 1.0563], ["F", "2a", 0.3519, 0, 0.2154], ["F", "2a", 0.6214, 0, 0.8317], ["F", "2a", 1.006, 0, 0.3991], ["F", "4b", 0.1747, 0.3153, 0.2946], ["F", "4b", 0.3447, 0.1969, 0.8261]], "relaxed_in": "r²SCAN+U (U = 2.5 eV on Fe)", "starting_structure": "a calculated one from the Alexandria database"}, "values": {"band_gap_eV": 0.91, "gap_type": "indirect", "valence_top_at": "zone-boundary point k = (0, 0, 0.5)", "conduction_bottom_at": "zone-boundary point k = (0, 1, 0)", "least_direct_gap_eV": 1.0, "least_direct_gap_at": "zone-boundary point k = (0, 1, 0)", "sizes_of_the_largest_moments_within_atomic_spheres_μB": {"Fe": 4.08, "Ag": 0.3, "F": 0.21}}, "ground_state": {"method": "r²SCAN+U", "program": "dft", "energy_above_hull_meV_per_atom": 33, "band_gap_eV": 0.25, "magnetic_order": "ferrimagnetic"}, "notes_on_the_results": {"notes": ["Both edges belong to the majority spin.", "The remaining notes are on the crystal's structure and ground state.", "The crystal's relaxation moved far from the starting structure.", "Another structure of this formula, one built by analogy with a form of Ag₂NiFeF₇, in space group Cmmm, lies 30 meV per atom below the crystal."]}, "run_times": {"this_property": ["HSE06 single point with band energies, 3 runs (11 atoms, 48 k-points, spin-polarised): from 27 s to 48 s (both of those: bands at 4 k-points) on 16 vCPUs (AMD EPYC), summing to 1.9 min.", "PBEsol+U single point, 2 runs (11 atoms, 16 k-points, spin-polarised): 8 s each on 4 vCPUs (AMD EPYC).", "PBEsol+U search for the lowest filling of the orbitals (11 atoms, 16 k-points, spin-polarised, light settings): 7 s on 4 vCPUs (AMD EPYC).", "Together these used 32 vCPU-minutes."]}}